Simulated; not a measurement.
{"formula": "K2LaIO6", "space_group": "Fm-3m", "property": "spin–orbit splittings at the band edges", "method": {"name": "r²SCAN with spin–orbit coupling", "program": "dft", "known_error": "In our tests on 11 semiconductors with no atom heavier than tellurium, r²SCAN's split-off energies were typically 5% under the measured ones (in Carrier and Wei, arXiv:cond-mat/0403409), while its gaps are usually too narrow, and its spin splittings have had only one test against measurement (Sakano et al., arXiv:1205.3005)."}, "notes": ["The bands, and so the gap, were made self-consistent with spin–orbit coupling, with no atom moved.", "The crystal has an inversion, which with time reversal keeps every level twofold, so no band's spins are split.", "The remaining notes are on the crystal's structure and ground state.", "The gap in r²SCAN is typically 20 to 30% too narrow, by our tests."], "values": {"r²SCAN_gap_without_the_coupling_eV": 3.22, "r²SCAN_gap_with_the_coupling_eV": 3.23, "valence_top_at": "Γ", "conduction_bottom_at": "X", "valence_split_off_energy_eV": 0.018, "valence_spin_splitting_meV": 0, "valence_spin_splitting_coefficient_α_eV_Å": 0, "conduction_spin_splitting_meV": 0, "conduction_spin_splitting_coefficient_α_eV_Å": 0}, "structure": {"cell": {"a": 8.495}, "sites": [["K", "8c", 0.25, 0.25, 0.25], ["La", "4a", 0, 0, 0], ["I", "4b", 0.5, 0.5, 0.5], ["O", "24e", 0.2783, 0, 0]], "relaxed_in": "r²SCAN", "starting_structure": "a calculated one from the Alexandria database"}, "ground_state": {"method": "r²SCAN", "program": "dft", "energy_above_hull_meV_per_atom": 0, "magnetic_order": "none"}, "notes_on_the_results": {"notes": ["Without the coupling, the valence edge at Γ is a threefold level. With it, the edge there is fourfold, counting spins, and a twofold level lies 18 meV lower, which is the split-off energy.", "Without the coupling, the conduction edge isn't a threefold level that lies clear of the other bands, so it gets no split-off energy."]}, "run_times": {"this_property": ["r²SCAN+SOC single point with band energies (10 atoms, 4×4×4 k-mesh, with a search for the band edges over many further k-points): 4 s on 16 vCPUs (AMD EPYC)."]}}